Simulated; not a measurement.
{"formula": "ZnPdGaO4", "space_group": "C2/m", "property": "lattice thermal conductivity", "of": {"temperature_K": 600}, "method": {"name": "the phonons' Boltzmann equation with three-phonon, four-phonon and isotope scattering but none by electrons or spins, and wave-like tunnelling between branches, on forces from r²SCAN", "program": "The DFT code, phono3py 4.13 and FourPhonon 1.3, with our own scripts for the force constants", "known_error": "In our test of r²SCAN near 300 K on 7 crystals with such strongly damped phonons, it was typically a factor of 1.4 from the measured value, and mostly too low. None of those was a metal or a magnet, or held hydrogen."}, "notes": ["The crystal is taken as perfectly ordered, and any mixing of its elements on one kind of site, as in a solid solution, would usually lower the conductivity, and greatly if their masses differ widely.", "The conductivity is a mean over directions, for the perfect lattice as it is at 0 K, whether or not that survives to this temperature.", "The force constants were fitted to the forces in 46 randomly displaced supercells, without the long-range forces of Born charges, which need a gap.", "The forces are those of the antiferromagnetic state that was calculated, at 0 K. Heat that the spins carry is left out, and so is their scattering of phonons. That scattering would lower the lattice's part, above all where the spins are disordered.", "In r²SCAN the crystal has no gap, or one of under 0.1 eV. Heat that electrons carry, which is most of a good metal's, is left out, and so is their scattering of phonons. In our test, InAs, InSb and black phosphorus, whose calculated gaps are under 0.1 eV, came within 13% of their measured conductivities. Cu, TiC and θ-TaN came within 15% of the lattice's part in published calculations that have that scattering, but W was 4 times as high. Al was about 2 to 3.5 times as high as published even without it. TiN, HfN, TaC and NbC, which were checked for their high values, were 4 to 9 times as high as published lattice parts.", "The strongest bonds set the cubic forces' share, which says little of a loosely held atom.", "The carriers' medians are weighted by the heat that each mode carries, and that of the free path needn't be the product of the other two. These medians follow whichever modes still carry the heat, so more scattering can raise them.", "Branches are counted from the lowest at each wavevector.", "The phonons' mesh has 490 wavevectors, and a listed mode's share of the heat is that of all its equivalent wavevectors together. The modes nearest Γ also stand for the longer waves that the mesh misses, so their shares, and those of the lowest frequencies, depend on the mesh.", "Tunnelling between branches is in the conductivity, and is left out of the shares of the heat and of the medians.", "An element's sites are numbered in the order in which the structure lists them.", "The heat capacity and the diffusivity too are the vibrations' alone.", "The supercells' electrons are smeared by 0.2 eV, which weakens any anomaly that comes from the Fermi surface.", "Wavevectors q are in the reciprocal axes of the conventional cell.", "The remaining notes are on the crystal's structure and ground state.", "Without a U, r²SCAN can turn an insulating oxide or halide with moments into a metal.", "r²SCAN can give a metal moments that are too large, or that the real one lacks, and can choose the wrong order."], "caution": "Some of these results are doubtful; see the notes after them.", "values": {"conductivity_W_per_m_K": 4.2, "conductivity_by_axis_W_per_m_K": {"a": 4.6, "b": 4.2, "c": 4.2}, "principal_conductivities_W_per_m_K": [3.8, 4.2, 4.6], "isotopically_pure_conductivity_W_per_m_K": 4.2, "conductivity_in_100_nm_grains_W_per_m_K": 3.3, "conductivity_by_axis_within_one_100_nm_grain_W_per_m_K": {"a": 3.6, "b": 3.0, "c": 3.3}, "frequency_below_which_heat_is_carried_in_100_nm_grains_cm-1": {"50%": 83, "90%": 215}, "percent_of_heat_by_the_lowest_three_branches_in_100_nm_grains": 75, "lattice_thermal_diffusivity_mm2_per_s": 1.2, "isochoric_heat_capacity_MJ_per_m3_K": 3.53, "heat_carriers": {"median_free_path_nm": 21, "median_speed_km_per_s": 3.2, "median_lifetime_ps": 5.6, "percent_of_heat_capacity_that_carries_half_the_heat": 0.61}, "frequency_below_which_heat_is_carried_cm-1": {"50%": 72, "90%": 187}, "percent_of_heat_by_frequency_cm-1": {"0 to 50": 28, "50 to 100": 44, "100 to 150": 13, "150 to 200": 6, "200 to 250": 3, "250 to 300": 1, "over 300": 4}, "percent_of_heat_by_branch": {"1": 16, "2": 39, "3": 26, "4": 2, "5": 1, "6": 1, "7 to 42": 14}, "modes_that_carry_the_most_heat": [{"branch": 2, "at": "q = (0, 1/7, 0)", "equivalent_wavevectors": 2, "frequency_cm-1": 27, "speed_km_per_s": 3.5, "lifetime_ps": 78, "percent_of_heat": 5.4}, {"branch": 3, "at": "q = (1/5, 0, −1/7)", "equivalent_wavevectors": 2, "frequency_cm-1": 53, "speed_km_per_s": 6.3, "lifetime_ps": 17, "percent_of_heat": 4.0}, {"branch": 3, "at": "q = (0, 1/7, 0)", "equivalent_wavevectors": 2, "frequency_cm-1": 48, "speed_km_per_s": 6.0, "lifetime_ps": 17, "percent_of_heat": 3.5}, {"branch": 3, "at": "q = (1/5, 1/7, 0)", "equivalent_wavevectors": 4, "frequency_cm-1": 72, "speed_km_per_s": 6.3, "lifetime_ps": 8.6, "percent_of_heat": 3.3}, {"branch": 1, "at": "q = (1/5, 1/7, −1/7)", "equivalent_wavevectors": 4, "frequency_cm-1": 37, "speed_km_per_s": 3.2, "lifetime_ps": 30, "percent_of_heat": 2.9}, {"branch": 2, "at": "q = (1/5, 0, −1/7)", "equivalent_wavevectors": 2, "frequency_cm-1": 29, "speed_km_per_s": 3.7, "lifetime_ps": 32, "percent_of_heat": 2.5}, {"branch": 1, "at": "q = (1/5, 0, 0)", "equivalent_wavevectors": 2, "frequency_cm-1": 27, "speed_km_per_s": 3.3, "lifetime_ps": 41, "percent_of_heat": 2.5}, {"branch": 3, "at": "q = (1/5, 0, 0)", "equivalent_wavevectors": 2, "frequency_cm-1": 49, "speed_km_per_s": 6.2, "lifetime_ps": 9.6, "percent_of_heat": 2.1}], "heat_capacity_weighted_anharmonic_linewidth_percent_of_frequency": 6.2, "cubic_forces_at_classical_thermal_displacements_percent_of_harmonic": 24, "four_phonon_percent_of_heat_carrying_phonons_scattering": 8, "tunnelling_percent_of_conductivity": 17}, "structure": {"cell": {"a": 10.256, "b": 6.074, "c": 6.03, "beta": 125.04}, "sites": [["Zn", "4i", 0.3789, 0, 0.6223], ["Pd", "4e", 0.25, 0.25, 0], ["Ga", "2a", 0, 0, 0], ["Ga", "2c", 0, 0, 0.5], ["O", "4i", 0.2276, 0, 0.7138], ["O", "4i", 0.236, 0, 0.2144], ["O", "8j", 0.0091, 0.2236, 0.7611]], "relaxed_in": "r²SCAN", "starting_structure": "a calculated one from the Alexandria database"}, "ground_state": {"method": "r²SCAN", "program": "dft", "energy_above_hull_meV_per_atom": 84, "magnetic_order": "antiferromagnetic"}, "notes_on_the_results": {"notes": ["The direction of the lowest principal value lies 9° from the normal to a and b.", "The conductivity would be 7% higher without four-phonon scattering, and unchanged in the relaxation-time approximation.", "Our own correction for the longest sound waves, which phono3py's mesh samples poorly, gives 13% of the conductivity.", "The grains' walls are taken to scatter every phonon. The conductivity in grains includes 0.71 W/(m K) of tunnelling, which was calculated again with the walls' scattering added to the modes' widths. The values by axis within one grain include tunnelling.", "Tunnelling isn't calculated again for the mean values without four-phonon scattering and with one isotope of each element, but is held at 0.71 W/(m K).", "By the fitted force constants, the lowest optical mode at Γ is 131 cm⁻¹, with 56% of its kinetic energy on Ga (34% on Ga1 and 22% on Ga2) and 34% on Pd; and the lowest mode of the waves that double the cell, at q = (1/2, 1/2, 0), is 65 cm⁻¹, with 39% of its kinetic energy on Ga (24% on Ga1 and 16% on Ga2), 23% on O (11% on O3), 23% on Pd and 14% on Zn. A mode can be low because its atoms are heavy, so these shares needn't show which atom is held most loosely. But a separate calculation by frozen waves gave 51 cm⁻¹ for the lowest mode of the waves that double the cell. So at least one of the two calculations is off there, and the conductivity may be too.", "At 600 K its phonons are strongly damped. Heat then also shifts their frequencies, which is left out, and can change the value by a third or more.", "A separate calculation of its harmonic spectrum, by frozen waves, found no imaginary mode at its own wavevectors.", "The remaining notes are on the crystal's structure and ground state.", "The crystal's relaxation began in space group Imma with 14 atoms in the primitive cell, and didn't keep that symmetry."]}, "run_times": {"this_property": ["Drawing of randomly displaced supercells: 2 s on 4 vCPUs (AMD EPYC).", "r²SCAN single point, 54 runs (spin-polarised): from 41 s (112 atoms, 12 k-points) to 11 min (140 atoms, 48 k-points) on 16 vCPUs, summing to 3.3 h.", "phono3py and FourPhonon, phonon Boltzmann transport with three-phonon scattering and randomly sampled four-phonon processes, after a fit of force constants to given forces (14 atoms, 490 three-phonon q-points): 7.5 min on 16 vCPUs (AMD EPYC).", "Together these used 55 vCPU-hours."]}}